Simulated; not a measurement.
{"formula": "Ni2CoCl6", "space_group": "C2/m", "property": "relaxed structure and formation energy", "method": {"name": "r²SCAN+U+rVV10 (U = 2.4 eV on Ni and 2.3 eV on Co)", "program": "dft", "known_error": "On oxides and halides with a U in our tests, it missed measured formation enthalpies by 0.03 eV per atom and volumes by 2% on average. Its competing phases and elements may have used any of our builds. Put on one zero, their energies agreed within 0.13 meV per atom in nine of ten, but about one magnetic run in fifty ended in another state."}, "notes": ["A learned potential took the relaxation's first steps, and DFT finished it. No distortion of lower symmetry was looked for, except any that an order of spins or orbitals brings, so the crystal may be unstable against one.", "The hull is built from a list of measured and predicted phases of these elements, in the same method. Most of those were relaxed by a learned potential and then loosely by DFT, which in a few left the potential's cell as it was.", "The energies of the metals with a U, and of O₂, F₂ and Cl₂, each have a shift that is fitted to measured formation enthalpies.", "A label such as Cl1 counts that element's sites, in the structure's order.", "The formation energy is relative to Ni's fitted energy, Co's fitted energy and Cl₂'s fitted energy.", "Our list of phases has no other structure of this formula, so none was compared.", "Its gap is called direct or indirect in the zone of the magnetic cell, which is twice as large as the crystal's primitive cell and folds its bands.", "In our tests on five chlorides and bromides, the gap in r²SCAN with a U was up to 1.5 eV too narrow.", "r²SCAN+U+rVV10 can choose the wrong magnetic order, or give one to a crystal that really has none."], "caution": "Some of these results are doubtful; see the notes after them.", "structure": {"cell": {"a": 12.974, "b": 3.494, "c": 8.344, "beta": 105.53}, "sites": [["Ni", "4i", 0.3326, 0, 0.6649], ["Co", "2a", 0, 0, 0], ["Cl", "4i", 0.0357, 0, 0.3033], ["Cl", "4i", 0.2993, 0, 0.3675], ["Cl", "4i", 0.365, 0, 0.9626]], "relaxed_in": "r²SCAN+U+rVV10 (U = 2.4 eV on Ni and 2.3 eV on Co)", "before_relaxation": {"source": "a calculated one from the Alexandria database", "space_group": "C2/m", "cell": {"a": 13.629, "b": 3.491, "c": 9.154, "beta": 111.9}, "sites": [["Ni", "4i", 0.3321, 0, 0.665], ["Co", "2a", 0, 0, 0], ["Cl", "4i", 0.0382, 0, 0.2819], ["Cl", "4i", 0.2973, 0, 0.3882], ["Cl", "4i", 0.367, 0, 0.9434]]}}, "values": {"formation_energy_eV_per_atom": -1.045, "energy_above_hull_meV_per_atom": 1, "band_gap_eV": 3.13, "gap_is_direct": false, "least_direct_gap_eV": 3.17, "density_g_per_cm3": 3.55, "volume_Å3_per_atom": 20.24, "magnetic_order": "antiferromagnetic", "kind_of_order_is_decided_in_this_method": true, "net_moment_μB_per_formula_unit": 0.0, "dimensions_of_bonding": 2, "is_polar": false, "nearest_neighbours_Å": {"Ni–Cl": 2.4, "Co–Cl": 2.43}, "neighbours": {"Ni": "6 Cl (1 at 2.40 and 5 at 2.41 Å) [NiCl₆ octahedron]", "Co": "6 Cl (4 at 2.43 and 2 at 2.45 Å) [CoCl₆ octahedron, angles 86 to 94°]", "Cl1": "2 Ni at 2.41 Å and 1 Co at 2.45 Å", "Cl2": "3 Ni (1 at 2.40 and 2 at 2.41 Å)", "Cl3": "1 Ni at 2.41 Å and 2 Co at 2.43 Å"}, "shortest_distances_of_other_pairs_Å": {"Ni–Ni": 3.47, "Co–Co": 3.49, "Ni–Co": 3.51}, "lowest_mixture_of_other_formulas": [{"formula": "NiCl2", "space_group": "R-3m", "share_of_atoms": 0.667, "formation_energy_eV_per_atom": -1.039, "structure_is_from": "the Materials Project"}, {"formula": "CoCl2", "space_group": "R-3m", "share_of_atoms": 0.333, "formation_energy_eV_per_atom": -1.06, "structure_is_from": "the Materials Project"}], "energy_above_that_mixture_meV_per_atom": 1}, "notes_on_the_results": {"notes": ["Through its 6 Cl, Ni shares edges with 4 Ni and 2 Co. Through its 6 Cl, Co shares edges with 4 Ni and 2 Co.", "The strongest bonds, judged by their lengths, form layers, and the shortest contact between those is Cl–Cl at 3.64 Å.", "Occupations of the d shells' natural orbitals, out of 1 for each spin, with U = 2.3 eV on Co and 2.4 eV on Ni: Ni, majority 1.00 × 5 and minority 1.00 × 3, 0.18 × 2; Co, majority 1.00 × 5 and minority 0.99 × 2, 0.14 × 2, 0.03.", "The electrons with a U may settle in several states, and this is the lowest that a search found in this cell."]}, "run_times": {"relaxation_and_ground_state": ["The learned potential PET-OMat, first guess at the structure, which DFT may not use (9 atoms): 6 s on 4 vCPUs (AMD EPYC).", "r²SCAN+U+rVV10 single point, 17 runs: from 7 s (9 atoms, 36 k-points, spin-polarised, light settings) to 38 s (9 atoms, 60 k-points, spin-polarised) on 4 vCPUs (Intel Xeon), summing to 5.8 min.", "r²SCAN+U+rVV10 single point, 11 runs (spin-polarised, light settings): from 6 s (18 atoms, 18 k-points) to 19 s (9 atoms, 108 k-points) on 16 vCPUs (Intel Xeon), summing to 2.1 min.", "r²SCAN+U+rVV10 search for the lowest filling of the orbitals, 3 runs (spin-polarised, light settings): from 54 s (18 atoms, 12 k-points) to 6.6 min (9 atoms, 25 k-points) on 4 vCPUs (Intel Xeon), summing to 8.6 min.", "r²SCAN+U+rVV10 relaxation, 6 runs (spin-polarised): from 12 s (9 atoms, 60 k-points, 7 steps) to 37 s (18 atoms, 135 k-points, 2 steps) on 16 vCPUs (Intel Xeon), summing to 2.0 min.", "r²SCAN+U+rVV10 single point with band energies, 2 runs (18 atoms, 135 k-points, spin-polarised): 47 s (bands at 37 k-points) and 48 s (bands at 64 k-points) on 16 vCPUs (Intel Xeon).", "Together these used 2.5 vCPU-hours."]}}